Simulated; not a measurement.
{"material": "amorphous SiO₂/largely crystalline HfO₂ with an oxide layer of 75% Ba and 25% W", "family": "dipole layers between amorphous silica and largely crystalline hafnia", "design": {"dopant": "W", "codopant": "Ba", "share": 75}, "added_cations_1e14_per_cm2": {"Ba": 5.44, "W": 1.81}, "method": "Learned potentials made this structure. NEP89 quenched the two films, and PET-MAD relaxed them, and then, with every mass set to 25 u, melted the middle of the stack at 5000 K, held it at 3200 K for 4.5 ps, cooled it to 1400 K in 9 ps and then to 100 K, and relaxed it. r²SCAN at 500 eV (PAW, Γ point, dipole correction) then relaxed it for up to 12 steps, towards 0.12 eV/Å. Atoms tagged 0 stayed where the potentials put them, and those tagged 2 moved as one body. The undoped stacks' and crystalline oxides' values were calculated beforehand in the DFT code, with the same PAW files. A threshold shift is the vacuum step of a blank, which is the same stack with a layer of HfO₂, less this stack's.", "check_against_measurements": "This method missed its check: for six elements, differences between mean shifts were 0.32 V off, where 0.25 was allowed and predicting no change gives 0.44. That supports a large change's direction, and not its size. The other quantities are unchecked. No measured shift was compared for Ba. No measured shift was compared for W.", "limits": "There is no silicon channel, gate metal or fixed charge, and the layer was put at the interface by hand. The potentials have no explicit long-range electrostatics. PET-MAD's energies favour large dipoles more than r²SCAN's do, so it probably exaggerates differences between layers. The slab's free faces can set its gap. The melt's height is fixed by an assumed volume for each oxide, which the added thickness mostly repeats.", "note": "This is one small glass. Its step scatters from glass to glass by 0.6 to 1.2 V, depending on the layer, so only the mean of many is a prediction. A state's shares are as the DFT code divides it among the atoms, and another division would give other shares.", "zero_of_the_shifts": "The blank only adds HfO₂ to HfO₂, which should shift nothing, yet its vacuum step lies 0.26 ± 0.05 V from that of the stack with no layer, for an unknown cause. So the zero of these shifts is unsure by about that much, and those from the blank were mostly more negative than the measured ones.", "threshold_shift_of_all_cells_V": {"mean": -1.109, "standard_error": 0.077, "cells": 126, "mean_from_the_stack_with_no_layer": -0.844}, "r2SCAN": {"vacuum_step_hafnia_less_silica_eV": 0.335, "slab_gap_eV": 3.327, "highest_filled_state_shares": {"O": 0.95, "Si": 0.0, "Hf": 0.04, "Ba": 0.0, "W": 0.0}, "lowest_empty_state_shares": {"O": 0.41, "Si": 0.0, "Hf": 0.03, "Ba": 0.02, "W": 0.54}, "threshold_shift_V": -2.28, "largest_force_left_eV_per_angstrom": 0.249, "dopants": {"Ba": {"effective_coordination_number": 4.71, "oxygen_bond_angstrom": 2.661, "share_of_its_oxygens_on_Si": 0.48, "share_of_its_oxygens_on_Hf": 0.43}, "W": {"effective_coordination_number": 4.16, "oxygen_bond_angstrom": 1.823, "share_of_its_oxygens_on_Si": 0.11, "share_of_its_oxygens_on_Hf": 0.56}}, "Si_O_Si_bridges": 45, "oxygens_on_one_Si": 6, "O_O_bonds": 0}, "structure_from_the_learned_potentials": {"cell_angstrom": [10.5, 10.5, 30.0], "elements": "O O O O O Si Si O Si Si Si Si O O O O O O Si O O O Si O Si Si O Si Si O O O O O O Si O O O O Si O O O O Si Si Si O O O Si Si Si O O O O O O O Si O O O Si O O Si Si O O Hf Hf O Hf Hf O Hf O O O O O Hf O O O O Hf O O Hf Hf Hf Hf Hf O Hf O O Hf Hf O O O O O O O O Hf O O Hf O Hf O O O O O Hf O O Hf O O O O O Hf O O O O Hf O Hf O O O Hf O O O Ba Ba O O Ba O O Ba O O O O Ba O W W Ba O", "tags": "11100010101011010011110001001100010111001110101101010011110111000111000021212112221112111112212111112221211122222222222121111112212221112112122211111111111111111111", "positions_angstrom": [[7.504, 0.829, 9.939], [0.873, 8.076, 9.125], [0.107, 8.619, 12.522], [3.056, 2.138, 5.317], [9.836, 2.84, 7.61], [6.588, 8.017, 8.567], [7.474, 9.101, 13.622], [6.633, 6.939, 7.362], [2.486, 8.217, 9.179], [5.746, 5.693, 6.874], [5.942, 3.999, 12.639], [9.728, 3.36, 6.055], [9.48, 9.649, 10.376], [5.529, 5.824, 17.196], [7.892, 8.933, 8.412], [2.579, 0.464, 10.964], [4.562, 0.267, 6.484], [6.863, 2.815, 7.55], [6.192, 6.894, 11.628], [1.86, 2.79, 11.845], [6.252, 4.383, 14.127], [6.314, 7.461, 10.106], [1.737, 2.535, 6.151], [1.404, 1.349, 7.227], [3.181, 6.99, 6.73], [0.008, 6.783, 9.63], [0.522, 5.616, 8.559], [4.098, 9.515, 7.351], [9.78, 9.868, 11.948], [3.644, 1.342, 13.18], [2.936, 9.624, 8.503], [5.341, 8.984, 8.24], [10.031, 4.957, 6.181], [0.168, 0.738, 12.071], [1.696, 6.51, 6.329], [1.288, 1.445, 11.136], [3.718, 9.331, 12.787], [2.945, 8.11, 10.695], [3.284, 7.019, 8.365], [5.412, 4.876, 8.236], [3.821, 0.245, 12.001], [0.549, 1.829, 9.723], [6.534, 5.263, 11.64], [1.871, 3.975, 6.919], [4.305, 3.762, 12.455], [6.883, 3.196, 5.955], [0.525, 7.023, 12.693], [3.026, 2.878, 13.024], [3.531, 8.483, 6.228], [2.459, 3.277, 14.438], [0.426, 2.668, 5.195], [3.349, 7.844, 12.209], [5.512, 3.273, 8.35], [0.095, 1.511, 8.182], [8.938, 6.612, 9.641], [7.064, 7.756, 12.724], [0.505, 6.362, 11.159], [2.179, 7.128, 13.065], [6.562, 4.777, 5.826], [5.256, 0.46, 11.273], [6.756, 2.647, 11.978], [8.511, 10.19, 9.22], [9.449, 0.382, 8.085], [4.343, 6.039, 6.15], [8.344, 2.953, 5.347], [6.318, 1.583, 10.794], [5.601, 2.679, 9.818], [4.675, 6.928, 12.241], [0.892, 5.282, 7.021], [4.426, 1.811, 6.108], [4.299, 2.592, 7.531], [5.72, 2.302, 5.26], [7.444, 1.752, 24.375], [0.422, 2.77, 20.675], [2.192, 0.608, 24.794], [0.474, 7.923, 20.666], [3.944, 1.758, 24.375], [5.711, 1.654, 20.868], [9.169, 0.109, 19.506], [2.189, 5.862, 24.802], [0.441, 3.011, 22.796], [9.192, 8.301, 24.744], [7.336, 6.612, 19.099], [0.361, 9.3, 19.203], [2.006, 0.198, 19.206], [5.696, 0.608, 24.798], [2.36, 9.411, 20.895], [3.948, 1.073, 19.1], [2.171, 4.141, 21.112], [7.501, 2.76, 20.679], [2.131, 1.641, 20.788], [0.439, 5.537, 22.988], [3.939, 7.012, 24.372], [3.9, 2.662, 20.652], [9.192, 9.669, 23.266], [5.728, 5.294, 19.512], [7.445, 7.939, 20.69], [5.73, 4.137, 21.176], [9.13, 5.42, 19.242], [0.472, 6.633, 19.054], [9.189, 5.86, 24.805], [0.441, 1.754, 24.375], [5.693, 9.673, 23.27], [0.432, 4.084, 19.15], [5.691, 5.864, 24.802], [5.661, 6.824, 20.953], [7.461, 9.369, 19.328], [2.274, 6.858, 20.799], [7.444, 0.286, 22.977], [5.691, 3.05, 24.749], [9.192, 3.046, 24.758], [2.191, 9.675, 23.266], [2.188, 8.303, 24.738], [0.441, 8.263, 22.785], [7.442, 7.009, 24.374], [0.441, 0.29, 22.98], [9.191, 4.419, 23.283], [7.451, 3.009, 22.796], [5.688, 8.304, 24.744], [5.599, 9.444, 21.125], [3.942, 8.264, 22.786], [4.691, 8.952, 18.763], [2.179, 5.339, 19.266], [0.334, 1.389, 18.967], [6.203, 0.336, 17.126], [5.84, 0.212, 19.412], [3.814, 7.863, 16.218], [7.446, 8.258, 22.788], [3.94, 5.536, 22.989], [9.197, 6.875, 20.811], [3.945, 0.29, 22.982], [5.692, 4.424, 23.28], [2.193, 3.049, 24.75], [7.541, 1.365, 19.147], [9.181, 4.154, 21.092], [7.4, 4.1, 19.164], [0.44, 7.011, 24.372], [3.987, 4.063, 19.212], [3.991, 8.014, 20.659], [9.19, 0.603, 24.796], [9.222, 9.391, 21.174], [7.443, 5.536, 22.988], [2.189, 4.422, 23.279], [3.943, 3.012, 22.793], [2.128, 5.239, 17.25], [6.516, 8.29, 16.739], [3.702, 5.297, 15.291], [0.389, 3.39, 16.701], [9.307, 5.33, 17.248], [8.225, 1.226, 15.436], [0.619, 8.039, 16.886], [8.982, 9.963, 17.306], [4.034, 6.655, 18.993], [7.898, 6.053, 15.388], [6.316, 9.899, 14.416], [8.428, 8.758, 14.914], [8.332, 10.072, 12.627], [9.236, 1.592, 20.966], [8.777, 4.275, 10.181], [2.144, 10.164, 17.301], [5.049, 7.588, 17.455], [7.641, 10.271, 16.147], [3.978, 0.199, 15.782], [10.231, 6.275, 13.815]]}, "structure_after_r2SCAN": {"cell_angstrom": [10.5, 10.5, 30.0], "elements": "O O O O O Si Si O Si Si Si Si O O O O O O Si O O O Si O Si Si O Si Si O O O O O O Si O O O O Si O O O O Si Si Si O O O Si Si Si O O O O O O O Si O O O Si O O Si Si O O Hf Hf O Hf Hf O Hf O O O O O Hf O O O O Hf O O Hf Hf Hf Hf Hf O Hf O O Hf Hf O O O O O O O O Hf O O Hf O Hf O O O O O Hf O O Hf O O O O O Hf O O O O Hf O Hf O O O Hf O O O Ba Ba O O Ba O O Ba O O O O Ba O W W Ba O", "tags": "11100010101011010011110001001100010111001110101101010011110111000111000021212112221112111112212111112221211122222222222121111112212221112112122211111111111111111111", "positions_angstrom": [[7.564, 0.786, 9.918], [0.934, 8.045, 9.217], [0.3, 8.489, 12.357], [3.056, 2.138, 5.317], [9.836, 2.84, 7.61], [6.588, 8.017, 8.567], [7.721, 8.939, 13.526], [6.633, 6.939, 7.362], [2.536, 8.215, 9.214], [5.746, 5.693, 6.874], [6.064, 3.964, 12.519], [9.728, 3.36, 6.055], [9.615, 9.636, 10.284], [5.976, 5.842, 16.957], [7.892, 8.933, 8.412], [2.738, 0.479, 10.912], [4.562, 0.267, 6.484], [6.863, 2.815, 7.55], [6.335, 6.832, 11.575], [1.921, 2.774, 11.811], [6.519, 4.336, 13.977], [6.36, 7.457, 10.084], [1.737, 2.535, 6.151], [1.404, 1.349, 7.227], [3.181, 6.99, 6.73], [0.147, 6.692, 9.722], [0.522, 5.616, 8.559], [4.098, 9.515, 7.351], [9.959, 9.765, 11.846], [3.748, 1.381, 13.139], [2.936, 9.624, 8.503], [5.341, 8.984, 8.24], [10.031, 4.957, 6.181], [0.354, 0.624, 12.045], [1.696, 6.51, 6.329], [1.41, 1.401, 11.085], [3.842, 9.356, 12.792], [3.113, 8.12, 10.7], [3.284, 7.019, 8.365], [5.412, 4.876, 8.236], [3.942, 0.258, 11.987], [0.617, 1.776, 9.713], [6.611, 5.208, 11.514], [1.871, 3.975, 6.919], [4.427, 3.764, 12.371], [6.883, 3.196, 5.955], [0.797, 6.938, 12.568], [3.131, 2.908, 12.952], [3.531, 8.483, 6.228], [2.594, 3.398, 14.339], [0.426, 2.668, 5.195], [3.529, 7.866, 12.216], [5.512, 3.273, 8.35], [0.095, 1.511, 8.182], [9.137, 6.544, 10.142], [7.306, 7.589, 12.651], [0.989, 6.218, 11.09], [2.373, 7.139, 13.109], [6.562, 4.777, 5.826], [5.385, 0.429, 11.286], [6.884, 2.628, 11.888], [8.556, 10.167, 9.212], [9.449, 0.382, 8.085], [4.343, 6.039, 6.15], [8.344, 2.953, 5.347], [6.393, 1.568, 10.727], [5.548, 2.595, 9.791], [4.848, 6.945, 12.264], [0.892, 5.282, 7.021], [4.426, 1.811, 6.108], [4.299, 2.592, 7.531], [5.72, 2.302, 5.26], [8.044, 1.712, 24.138], [1.006, 2.728, 20.46], [2.792, 0.569, 24.558], [1.052, 7.905, 20.45], [4.544, 1.719, 24.138], [6.288, 1.624, 20.642], [9.747, 0.091, 19.291], [2.788, 5.822, 24.566], [1.041, 2.972, 22.559], [9.792, 8.262, 24.507], [7.941, 6.583, 18.835], [0.949, 9.285, 18.974], [2.588, 0.182, 19.005], [6.296, 0.568, 24.561], [2.94, 9.383, 20.67], [4.525, 1.086, 18.836], [2.779, 4.099, 20.865], [8.082, 2.734, 20.45], [2.72, 1.606, 20.559], [1.039, 5.498, 22.751], [4.539, 6.972, 24.136], [4.488, 2.648, 20.418], [9.792, 9.63, 23.029], [6.319, 5.264, 19.277], [8.027, 7.912, 20.451], [6.324, 4.106, 20.925], [9.732, 5.391, 19.06], [1.058, 6.619, 18.839], [9.789, 5.82, 24.568], [1.041, 1.715, 24.139], [6.293, 9.633, 23.033], [1.019, 4.066, 18.952], [6.291, 5.824, 24.565], [6.244, 6.795, 20.683], [8.037, 9.345, 19.09], [2.847, 6.826, 20.597], [8.044, 0.247, 22.74], [6.291, 3.011, 24.513], [9.792, 3.007, 24.521], [2.791, 9.636, 23.029], [2.788, 8.263, 24.502], [1.04, 8.224, 22.549], [8.042, 6.969, 24.138], [1.04, 0.25, 22.743], [9.791, 4.379, 23.046], [8.051, 2.97, 22.56], [6.288, 8.265, 24.508], [6.191, 9.403, 20.882], [4.542, 8.224, 22.549], [5.154, 8.978, 18.545], [2.751, 5.312, 19.071], [0.914, 1.375, 18.738], [6.769, 0.335, 16.962], [6.412, 0.195, 19.208], [4.25, 7.893, 16.014], [8.046, 8.219, 22.551], [4.54, 5.497, 22.752], [9.781, 6.841, 20.586], [4.545, 0.25, 22.745], [6.291, 4.385, 23.043], [2.793, 3.01, 24.513], [8.126, 1.343, 18.929], [9.764, 4.116, 20.846], [7.979, 4.072, 18.916], [1.04, 6.971, 24.135], [4.587, 4.055, 18.97], [4.556, 7.986, 20.467], [9.79, 0.564, 24.559], [9.813, 9.348, 20.926], [8.043, 5.496, 22.752], [2.788, 4.383, 23.042], [4.543, 2.972, 22.556], [2.674, 5.208, 17.057], [6.978, 8.282, 16.599], [4.104, 5.335, 15.096], [0.916, 3.314, 16.548], [9.901, 5.289, 17.044], [8.653, 1.034, 15.076], [1.192, 8.045, 16.716], [9.532, 9.95, 17.055], [4.563, 6.657, 18.779], [8.204, 5.996, 15.538], [6.602, 9.746, 14.33], [8.777, 8.603, 14.734], [8.516, 9.935, 12.516], [9.822, 1.552, 20.746], [9.399, 4.44, 11.576], [2.662, 10.199, 17.077], [5.47, 7.602, 17.263], [8.128, 10.156, 15.966], [4.516, 0.352, 15.718], [10.366, 6.021, 13.456]]}, "run_times": ["melt and quench of 2 cells with the learned potential PET-MAD, 64 runs (164 atoms): 1,806 to 5,911 s each on 4 vCPUs (AMD EPYC, Intel Xeon).", "r²SCAN relaxation, 127 runs (164 atoms): 127 to 850 s each on 16 vCPUs (AMD EPYC, Intel Xeon).", "HSE06 single point, 4 runs (164 atoms): 457 to 719 s each on 16 vCPUs (AMD EPYC)."]}